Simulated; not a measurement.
{"formula": "YScHf2P4", "space_group": "P2/m", "property": "electric field gradients and quadrupole couplings", "method": {"name": "r²SCAN", "program": "dft", "known_error": "In our tests on 74 crystals, 83 quadrupole couplings of various elements lay typically 10% from the measured ones, and within 25% four times in five, though small ones can be far off."}, "notes": ["The gradients are for atoms at rest. Vzz is the tensor's principal value of largest size. A coupling is the size of eQVzz/h, for the isotope's tabulated quadrupole moment Q (Stone, IAEA, INDC(NDS)-0833, 2021). A site's number counts its element's sites in the structure's order.", "Spin–orbit coupling is left out, which can move the gradients at and beside Hf. In our tests it moved some heavy elements' by next to nothing, and Bi's in Bi₂Se₃ by over half."], "values": {"sites": {"Y": {"Vzz_1e21_V_per_m2": 0.56, "asymmetry": 0.57}, "Sc": {"Vzz_1e21_V_per_m2": 0.46, "asymmetry": 0.44, "Vzz_axis": "at 50° to its shortest bond (to P)", "isotope": "45Sc", "quadrupole_coupling_size_MHz": 2.46, "highest_NQR_line_MHz": 0.516}, "Hf1": {"Vzz_1e21_V_per_m2": -3.35, "asymmetry": 0.03, "isotope": "177Hf", "quadrupole_coupling_size_MHz": 273, "highest_NQR_line_MHz": 58.5}, "Hf2": {"Vzz_1e21_V_per_m2": -3.21, "asymmetry": 0.01, "isotope": "177Hf", "quadrupole_coupling_size_MHz": 261, "highest_NQR_line_MHz": 56.0}, "P1": {"Vzz_1e21_V_per_m2": -1.06, "asymmetry": 0.11}, "P2": {"Vzz_1e21_V_per_m2": 1.05, "asymmetry": 0.26}}}, "structure": {"cell": {"a": 6.532, "b": 3.774, "c": 6.594, "beta": 109.29}, "sites": [["Y", "1a", 0, 0, 0], ["Sc", "1e", 0.5, 0.5, 0], ["Hf", "1f", 0, 0.5, 0.5], ["Hf", "1g", 0.5, 0, 0.5], ["P", "2m", 0.2532, 0, 0.7411], ["P", "2n", 0.2606, 0.5, 0.2636]], "relaxed_in": "r²SCAN", "starting_structure": "a calculated one from the Alexandria database"}, "ground_state": {"method": "r²SCAN", "program": "dft", "energy_above_hull_meV_per_atom": 25, "magnetic_order": "none"}, "notes_on_the_results": {"notes": ["At Y, Hf1, Hf2, P1 and P2, a coarser mesh of k-points may change the gradient by up to a quarter, or by 0.04 × 10²¹ V/m² where it is small."]}, "run_times": {"this_property": ["r²SCAN single point with electric field gradients, 2 runs (8 atoms): 20 s (1,152 k-points) and 44 s (2,662 k-points) on 16 vCPUs."]}}